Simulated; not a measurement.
{"step": "Ru(acac)* + H* → Ru* + Hacac*", "abbreviations": {"Hacac": "acetylacetone (enol), C5H8O2", "acac": "acetylacetonate, C5H7O2"}, "face": "Ru(0001)", "about": "Part of a network of reactions for the thermal atomic layer deposition of Ru on itself. The slab was cut from the crystal at rev-vdW-DF2's lattice (a = 2.711, c = 4.276 Å), and is 6.4 Å thick, with its lowest 50% of atoms held. In rev-vdW-DF2's tests of this slab with Cl, CO and an adatom, a finer k-mesh than the energies' moved an energy of adsorption by up to 0.01 eV (0.5%), a wider cell (where the site was the same) by 0.01 eV (0.6%), and more held layers by 0.07 eV (3.3%), where the percentages are of those energies' mean size.", "method": "Plane-wave PAW DFT in our DFT code. rev-vdW-DF2 made the structures and vibrations, from starts that learned potentials proposed, and r²SCAN+rVV10, optB88-vdW and RPBE are single points on those structures. optB88-vdW is close kin to rev-vdW-DF2, so their agreement shows little, and RPBE has no dispersion, so it binds large fragments too weakly. A star marks what is adsorbed. Each fragment is alone in its cell on a clean face, where a film that grows is crowded and rough. Energies are electronic, with no zero-point energy unless they say so. The slab is Ru64, with its lowest 32 atoms held, in a cell of 1.02 nm² by 27.5 Å, with a dipole correction. Its k-mesh is 2×2 shifted for structures and 3×3 shifted for energies, which are extrapolated from a Gaussian smearing of 0.2 eV. Each energy had a search for lower electronic states. rev-vdW-DF2's also tested for a magnet, and the other methods have spin only where it found one. Wavenumbers are with the slab held still, so by the reduced mass the stretch of a bond to one of its atoms is too low, by up to about half where that atom is much the lighter. Reactants and products are each at their lowest found, and apart, from runs that aren't among those timed here. Atoms count as bonded within 1.22 times the sum of their covalent radii plus 0.1 Å, and hollows of different stacking aren't told apart.", "search": "The learned potential PET-MAD began 64 scans, and refined the lowest, which it also tried at 24 other places. Another learned potential climbed from 32 copies of the lowest tops. DFT tried 1 of the lowest paths, and a lower one may exist. Moves between sites and conformers are taken to be faster than the step. One calculator jumped between all these structures, which is the likely cause of any warning on its trajectory's energy.", "known_errors": ["Against 15 barriers of small molecules on Ru, Rh, Ir and NiAl, derived from measurements (three are those of functionals that match molecular beams, one of them RPBE), the mean absolute error was 0.41 eV (46% of the mean size) in rev-vdW-DF2, 0.50 (55%) in r²SCAN+rVV10, 0.35 (39%) in optB88-vdW and 0.16 (18%) in RPBE. On average rev-vdW-DF2 put the 7 from the gas 0.56 eV (77%) too low, the 5 splittings on the surface 0.29 eV (31%) too low and the 3 recombinations 0.28 eV (22%) too high. In rev-vdW-DF2, 29 differences between them of over 0.2 eV (0.87 on average) were 58% off, and 86% had the right sign. So rev-vdW-DF2 missed our pass mark (0.2 eV and 25%, with differences under 50% off and 85% right in sign). RPBE met it. Trends between faces are barely tested. No measured case had a halogen, a precursor or a large ligand, or was on Mo or a silicide.", "In all 26 whole reactions that were checked against tabulated enthalpies (of metal halides, carbonyls and RuO₄), all four methods put the way from the gaseous precursor to the film too far uphill, by a mean 1.6 to 1.9 eV a molecule (47% to 57% of the mean size). Their spread doesn't show this error, and how it's shared among the steps is unknown.", "A random 162 steps were searched again on PET-MAD alone, about three times as hard and from another seed. In rev-vdW-DF2 its top was over 0.1 eV lower (about 14% of a typical barrier) in 24, and that much higher in 11. Only 10 of the lower ones were converged saddles that lead to the products, and those were at most 0.5 eV lower.", "As a test of the program alone, VASP made r²SCAN+rVV10 single points on the same structures for 1099 steps of smaller fragments without spin. Its barriers differed from our DFT code's by a mean 0.004 eV (0.6% of their mean size), and by at most 0.03."], "reaction_energy_eV": {"rev-vdW-DF2": 0.36, "r²SCAN+rVV10": 0.38, "optB88-vdW": 0.48, "RPBE": 1.18, "range": "0.82 eV, 137% of their mean size (0.12 eV without RPBE)", "signs": "agree"}, "in_rev-vdW-DF2": {"apart": {"Ru(acac)*": "Ru to 3 Ru; O to 1 Ru", "H*": "H to 3 Ru", "Ru*": "Ru to 3 Ru", "Hacac*": "C to 1 Ru (×3); O to 1 Ru (×2)"}, "along_the_path": {"before": {"eV_against_the_top_on_the_structures_mesh": -1.26, "parting_Ru1–C11_Å": 2.45, "forming_O15–H16_Å": 2.95, "bonded": "Ru to 3 Ru; C to 1 Ru (×3); O to 1 Ru; O to 2 Ru; H to 3 Ru"}, "top": {"eV_against_the_top_on_the_structures_mesh": 0.0, "parting_Ru1–C11_Å": 3.02, "forming_O15–H16_Å": 1.3, "bonded": "Ru to 3 Ru; O to 1 Ru; C to 1 Ru"}, "after": {"eV_against_the_top_on_the_structures_mesh": -0.25, "parting_Ru1–C11_Å": 2.92, "forming_O15–H16_Å": 1.0, "bonded": "Ru to 3 Ru; O to 1 Ru; C to 1 Ru"}}, "at_the_top": {"bonds_to_the_slab_Å": {"Ru1–Ru(s)": [2.35, 2.38, 2.39], "O7–Ru(s)": [2.18], "C8–Ru(s)": [2.26]}, "own_bonds_Å": {"C2–C6": 1.51, "C6–O7": 1.29, "C6–C8": 1.46, "C8–C10": 1.44, "C10–C11": 1.5, "C10–O15": 1.29}, "bader_charge_e": -0.43, "bader_charges_e": {"Ru1": 0.01, "C2": -0.02, "C6": 0.71, "O7": -1.11, "C8": -0.15, "C10": 0.74, "C11": -0.01, "O15": -1.06}, "work_function_eV": {"clean": 5.3, "with_it": 4.05}, "d_band_centre_of_the_bonded_atoms_when_clean_eV": -1.46, "largest_move_of_a_slab_atom_Å": 0.17, "structure_Å": "Ru1 0.00 0.00 1.70; C2 -3.81 3.51 2.97; H3 -3.97 4.57 2.74; H4 -3.70 3.42 4.07; H5 -4.68 2.92 2.66; C6 -2.53 2.97 2.38; O7 -2.44 1.69 2.22; C8 -1.39 3.87 2.32; H9 -1.64 4.93 2.48; C10 -0.05 3.56 2.76; C11 0.29 2.35 3.58; H12 0.36 2.67 4.63; H13 1.28 1.96 3.29; H14 -0.50 1.58 3.53; O15 0.90 4.42 2.63; H16 0.77 5.14 1.56; Ru(s) -1.47 -0.90 0.06; Ru(s) 1.49 -0.89 0.06; Ru(s) 0.03 1.65 0.02; Ru(s) -2.71 1.54 0.06; Ru(s) -1.34 3.88 0.06"}}, "run_times": ["a search for a fragment's poses with the learned potential PET-MAD (79 atoms): 396 s on 16 vCPUs (Intel Xeon).", "a search for a step's saddles with the learned potential PET-MAD, 2 runs (80 atoms): 1,687 to 3,392 s each on 16 vCPUs (AMD EPYC, Intel Xeon).", "rev-vdW-DF2 search for a saddle and its ends in our DFT code, with the learned potential PET-MAD choosing the steps, 3 runs (80 atoms): 455 to 4,430 s each on 16 vCPUs (AMD EPYC).", "rev-vdW-DF2 relaxation of a slab in our DFT code (64 atoms): 29 s on 16 vCPUs (AMD EPYC).", "rev-vdW-DF2 single point on a slab in our DFT code, with a search for lower electronic states, 3 runs (64 to 80 atoms): 17 to 382 s each on 16 vCPUs (AMD EPYC).", "r²SCAN+rVV10 single point on a slab in our DFT code, with a search for lower electronic states, 2 runs (64 to 80 atoms): 195 to 229 s each on 16 vCPUs (AMD EPYC).", "optB88-vdW single point on a slab in our DFT code, with a search for lower electronic states, 2 runs (64 to 80 atoms): 38 to 77 s each on 16 vCPUs (AMD EPYC).", "RPBE single point on a slab in our DFT code, with a search for lower electronic states, 2 runs (64 to 80 atoms): 31 to 49 s each on 16 vCPUs (AMD EPYC).", "searches for saddles and their ends with a learned potential, and not DFT (80 atoms): 19 s on one shared H100.", "rev-vdW-DF2 relaxation of a held top in our DFT code, with the learned potential PET-MAD choosing the steps (80 atoms): 85 s on 16 vCPUs (AMD EPYC).", "rev-vdW-DF2 force constants of an adsorbate by finite differences in our DFT code, 3 runs (80 atoms): 680 to 835 s each on 16 vCPUs (AMD EPYC)."]}